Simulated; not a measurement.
{"formula": "Ba5Bi2OTe", "space_group": "P4/mmm", "property": "effective masses", "method": {"name": "r²SCAN+rVV10 without spin–orbit coupling or phonons, as the bare bands' conductivity masses, averaged over each edge's carriers at 300 K", "program": "The DFT code and BoltzTraP2 26.3.1", "known_error": "In our tests on two lead chalcogenides, of whose gaps spin–orbit coupling takes much, masses without it were about four times the measured ones or more."}, "notes": ["A carrier's mass is the harmonic mean over directions.", "The distance to the next band is the least at one k-point, among the states within 0.1 eV of the edge.", "The remaining notes are on the crystal's structure and ground state.", "The ground state's two gaps alone don't show whether spin–orbit coupling has inverted the bands.", "Without spin–orbit coupling, the gap in r²SCAN+rVV10 of a compound of Pb, Bi or Po can be far wider than the real one, as it is in PbTe and Bi₂Te₃.", "With spin–orbit coupling a gap in r²SCAN+rVV10 is usually too narrow, unless the bands are inverted, so it needn't be nearer the real one than the gap without."], "caution": "Some of these results are doubtful; see the notes after them.", "values": {"electron_mass_mₑ": 0.28, "electron_masses_by_direction_mₑ": {"in the ab plane": 0.2, "along c": 1.0}, "electron_density_of_states_mass_mₑ": 0.32, "effective_density_of_conduction_states_at_300_K_per_cm3": 4.6e+18, "conduction_bottom_at": "Γ", "distance_to_the_next_conduction_band_eV": 0.23, "hole_mass_mₑ": 0.3, "hole_masses_by_direction_mₑ": {"in the ab plane": 0.21, "along c": 4.5}, "hole_density_of_states_mass_mₑ": 0.78, "effective_density_of_valence_states_at_300_K_per_cm3": 1.7e+19, "valence_top_at": "Γ", "distance_to_the_next_valence_band_eV": 0.0}, "structure": {"cell": {"a": 5.224, "c": 12.808}, "sites": [["Ba", "1a", 0, 0, 0], ["Ba", "2e", 0, 0.5, 0.5], ["Ba", "2h", 0.5, 0.5, 0.2615], ["Bi", "2g", 0, 0, 0.2948], ["O", "1d", 0.5, 0.5, 0.5], ["Te", "1c", 0.5, 0.5, 0]], "relaxed_in": "r²SCAN+rVV10", "starting_structure": "a calculated one from the Alexandria database"}, "ground_state": {"method": "r²SCAN+rVV10", "program": "dft", "energy_above_hull_meV_per_atom": 32, "magnetic_order": "none"}, "notes_on_the_results": {"notes": ["Spin–orbit coupling, which is left out, takes much of HSE06's gap, so the real masses may be far from these, and even several times lighter.", "Two bands meet at the valence top.", "Spin–orbit coupling may invert these bands, which would make these masses false."]}, "run_times": {"this_property": ["r²SCAN+rVV10 single point with band energies, 2 runs (9 atoms, 72 k-points): 15 s (bands at 1 k-point) and 19 s (bands at 26 k-points) on 4 vCPUs (AMD EPYC).", "r²SCAN+rVV10 single point with band energies, 5 runs (9 atoms, 72 k-points): from 10 s (bands at 72 k-points) to 31 s (bands at 320 k-points) on 16 vCPUs (AMD EPYC), summing to 1.7 min.", "BoltzTraP2, band interpolation and Boltzmann transport (9 atoms, 6 bands, 378 irreducible k-points): 9 s on 4 vCPUs (AMD EPYC).", "Together these used 31 vCPU-minutes."]}}